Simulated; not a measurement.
{"material": "amorphous SiO₂/largely crystalline HfO₂ with an oxide layer of 75% La and 25% Ba", "family": "dipole layers between amorphous silica and largely crystalline hafnia", "design": {"dopant": "La", "codopant": "Ba", "share": 25}, "added_cations_1e14_per_cm2": {"Ba": 1.81, "La": 5.44}, "method": "Learned potentials made this structure. NEP89 quenched the two films, and PET-MAD relaxed them, and then, with every mass set to 25 u, melted the middle of the stack at 5000 K, held it at 3200 K for 4.5 ps, cooled it to 1400 K in 9 ps and then to 100 K, and relaxed it. r²SCAN at 500 eV (PAW, Γ point, dipole correction) then relaxed it for up to 12 steps, towards 0.12 eV/Å. Atoms tagged 0 stayed where the potentials put them, and those tagged 2 moved as one body. The undoped stacks' and crystalline oxides' values were calculated beforehand in the DFT code, with the same PAW files. A threshold shift is the vacuum step of a blank, which is the same stack with a layer of HfO₂, less this stack's.", "check_against_measurements": "This method missed its check: for six elements, differences between mean shifts were 0.32 V off, where 0.25 was allowed and predicting no change gives 0.44. That supports a large change's direction, and not its size. The other quantities are unchecked. No measured shift was compared for Ba.", "limits": "There is no silicon channel, gate metal or fixed charge, and the layer was put at the interface by hand. The potentials have no explicit long-range electrostatics. PET-MAD's energies favour large dipoles more than r²SCAN's do, so it probably exaggerates differences between layers. The slab's free faces can set its gap. The melt's height is fixed by an assumed volume for each oxide, which the added thickness mostly repeats.", "note": "This is one small glass. Its step scatters from glass to glass by 0.6 to 1.2 V, depending on the layer, so only the mean of many is a prediction. A state's shares are as the DFT code divides it among the atoms, and another division would give other shares.", "zero_of_the_shifts": "The blank only adds HfO₂ to HfO₂, which should shift nothing, yet its vacuum step lies 0.26 ± 0.05 V from that of the stack with no layer, for an unknown cause. So the zero of these shifts is unsure by about that much, and those from the blank were mostly more negative than the measured ones.", "threshold_shift_of_all_cells_V": {"mean": -0.888, "standard_error": 0.074, "cells": 128, "mean_from_the_stack_with_no_layer": -0.624}, "r2SCAN": {"vacuum_step_hafnia_less_silica_eV": -0.809, "slab_gap_eV": 4.095, "highest_filled_state_shares": {"Si": 0.01, "O": 0.94, "Hf": 0.02, "La": 0.03, "Ba": 0.0}, "lowest_empty_state_shares": {"Si": 0.0, "O": 0.46, "Hf": 0.54, "La": 0.01, "Ba": 0.0}, "threshold_shift_V": -0.731, "largest_force_left_eV_per_angstrom": 0.106, "dopants": {"Ba": {"effective_coordination_number": 4.45, "oxygen_bond_angstrom": 2.727, "share_of_its_oxygens_on_Si": 0.4, "share_of_its_oxygens_on_Hf": 0.7}, "La": {"effective_coordination_number": 5.44, "oxygen_bond_angstrom": 2.422, "share_of_its_oxygens_on_Si": 0.34, "share_of_its_oxygens_on_Hf": 0.66}}, "Si_O_Si_bridges": 45, "oxygens_on_one_Si": 7, "O_O_bonds": 0}, "structure_from_the_learned_potentials": {"cell_angstrom": [10.5, 10.5, 30.0], "elements": "Si O Si O O O O Si Si Si O Si Si O O O O O Si O O O Si Si O O Si O O Si Si O Si O O O O O Si O O Si O O O O O Si Si O O O O Si Si O O O O O O Si Si O O O O Si O Si O O O Hf Hf O Hf Hf O Hf Hf O O O O O O O O O Hf Hf Hf O O O O O O O Hf Hf Hf Hf O O O O Hf O O O Hf O O Hf O O O O O Hf O O O O O Hf O O O O Hf O Hf Hf Hf Hf O O O O O Hf O La Ba O O O La La Ba O O La O O La O O O La", "tags": "1111100100001101100111010101011000010011100001010010110000011100101110112221112112112111112221111212111212121111121222121121221211121111121112211111111111111111111", "positions_angstrom": [[6.188, 6.115, 9.652], [8.725, 6.187, 12.634], [1.46, 4.04, 10.649], [5.292, 2.0, 10.166], [7.101, 0.178, 9.761], [4.228, 0.771, 6.094], [3.615, 0.023, 8.448], [0.397, 6.665, 10.16], [8.544, 1.323, 6.209], [1.654, 8.799, 6.714], [7.317, 7.693, 6.191], [6.32, 3.353, 6.246], [7.908, 5.08, 13.54], [7.749, 2.897, 10.032], [10.498, 6.438, 8.635], [5.822, 4.528, 9.738], [6.826, 9.767, 14.727], [3.289, 8.769, 6.545], [4.272, 9.977, 7.063], [7.009, 6.77, 10.873], [1.394, 10.321, 15.072], [8.596, 7.863, 14.709], [1.027, 1.058, 5.925], [6.261, 2.991, 9.326], [3.034, 5.487, 8.111], [6.906, 1.394, 12.076], [7.544, 6.204, 6.833], [9.718, 7.597, 10.764], [8.376, 9.32, 8.074], [6.0, 0.644, 10.888], [7.985, 2.529, 11.621], [3.107, 3.1, 7.22], [0.102, 6.146, 7.055], [7.594, 2.522, 5.661], [7.888, 10.376, 5.794], [9.492, 2.114, 11.962], [9.104, 5.886, 6.526], [1.35, 9.315, 8.255], [0.473, 9.897, 13.791], [9.716, 0.44, 10.091], [0.418, 5.255, 10.989], [2.081, 4.222, 7.755], [1.308, 1.248, 7.53], [0.946, 4.78, 6.748], [2.177, 1.953, 5.147], [1.228, 2.701, 11.45], [8.712, 1.345, 7.854], [8.337, 7.376, 11.612], [7.343, 9.203, 6.794], [6.665, 4.953, 6.253], [7.276, 8.791, 20.642], [1.139, 9.95, 5.667], [4.995, 10.113, 11.487], [3.194, 6.065, 9.641], [8.544, 0.18, 8.978], [5.803, 9.532, 7.186], [6.145, 2.661, 7.724], [0.892, 7.412, 6.405], [7.179, 6.339, 8.412], [7.493, 3.835, 12.505], [1.32, 3.701, 9.073], [0.372, 1.203, 11.127], [2.012, 0.276, 8.642], [4.918, 3.121, 5.409], [2.007, 7.107, 10.121], [10.025, 1.533, 5.565], [1.667, 0.696, 10.138], [8.081, 9.171, 13.925], [2.983, 4.787, 10.727], [3.613, 2.255, 5.92], [4.665, 6.744, 9.79], [7.916, 8.754, 12.335], [2.084, 9.634, 23.004], [9.09, 7.962, 24.135], [0.351, 5.526, 22.526], [9.466, 4.558, 18.163], [9.072, 2.638, 21.931], [8.61, 2.625, 17.875], [9.099, 4.536, 23.032], [3.939, 0.555, 19.649], [5.432, 7.902, 20.294], [7.34, 6.717, 24.262], [0.52, 9.029, 20.556], [7.339, 1.042, 21.749], [5.588, 1.57, 23.709], [7.653, 6.158, 20.519], [2.058, 10.422, 18.266], [5.668, 6.621, 18.791], [7.378, 6.88, 16.891], [7.411, 0.937, 17.882], [3.831, 0.234, 23.542], [7.332, 0.234, 23.553], [5.587, 7.97, 24.128], [5.516, 9.783, 19.136], [3.855, 3.628, 21.378], [0.877, 8.413, 13.323], [3.895, 1.924, 18.068], [3.842, 9.156, 24.845], [9.058, 9.784, 19.24], [9.09, 1.566, 23.725], [0.179, 0.488, 19.749], [1.924, 2.287, 17.885], [2.768, 4.442, 15.275], [3.85, 5.529, 22.525], [0.458, 6.269, 20.517], [2.089, 1.57, 23.707], [6.906, 3.921, 18.182], [2.079, 7.063, 22.328], [7.703, 5.749, 18.496], [3.827, 1.071, 21.708], [0.216, 8.209, 16.369], [3.784, 6.291, 20.59], [2.077, 2.634, 21.916], [5.601, 4.543, 23.022], [1.945, 4.166, 18.66], [0.329, 0.232, 23.552], [5.581, 7.062, 22.322], [3.84, 6.715, 24.265], [9.031, 4.632, 14.562], [0.336, 9.152, 24.853], [0.005, 1.609, 17.99], [7.216, 0.296, 19.775], [7.33, 9.155, 24.853], [3.637, 9.015, 20.463], [2.1, 4.54, 23.023], [0.341, 6.711, 24.271], [7.322, 3.608, 21.509], [7.355, 5.526, 22.524], [0.336, 3.605, 21.511], [2.0, 1.682, 20.027], [1.805, 2.746, 15.98], [5.589, 9.635, 22.993], [1.944, 9.055, 16.755], [9.355, 7.139, 18.617], [0.676, 5.718, 18.258], [9.174, 7.946, 20.433], [5.614, 2.598, 21.943], [2.086, 7.966, 24.133], [5.604, 1.764, 20.041], [0.23, 1.072, 21.728], [4.201, 3.23, 14.347], [9.093, 7.059, 22.327], [9.084, 9.63, 23.007], [2.09, 7.736, 20.38], [0.802, 0.426, 12.542], [10.396, 2.645, 14.453], [3.518, 8.934, 13.011], [8.965, 1.835, 19.962], [1.923, 7.442, 18.397], [8.608, 2.38, 15.947], [5.234, 6.812, 15.899], [0.116, 6.505, 14.514], [6.002, 1.584, 15.712], [1.276, 5.587, 16.38], [9.378, 10.222, 14.106], [4.8, 4.464, 12.721], [6.472, 5.589, 14.026], [1.262, 4.446, 13.925], [8.606, 8.837, 16.906], [3.724, 5.948, 14.091], [4.134, 5.001, 16.762], [3.599, 8.525, 15.868], [4.485, 4.421, 18.916]]}, "structure_after_r2SCAN": {"cell_angstrom": [10.5, 10.5, 30.0], "elements": "Si O Si O O O O Si Si Si O Si Si O O O O O Si O O O Si Si O O Si O O Si Si O Si O O O O O Si O O Si O O O O O Si Si O O O O Si Si O O O O O O Si Si O O O O Si O Si O O O Hf Hf O Hf Hf O Hf Hf O O O O O O O O O Hf Hf Hf O O O O O O O Hf Hf Hf Hf O O O O Hf O O O Hf O O Hf O O O O O Hf O O O O O Hf O O O O Hf O Hf Hf Hf Hf O O O O O Hf O La Ba O O O La La Ba O O La O O La O O O La", "tags": "1111100100001101100111010101011000010011100001010010110000011100101110112221112112112111112221111212111212121111121222121121221211121111121112211111111111111111111", "positions_angstrom": [[6.2, 6.095, 9.65], [8.819, 6.059, 12.479], [1.482, 4.03, 10.659], [5.307, 1.987, 10.181], [7.094, 0.164, 9.733], [4.228, 0.771, 6.094], [3.615, 0.023, 8.448], [0.431, 6.676, 10.149], [8.544, 1.323, 6.209], [1.654, 8.799, 6.714], [7.317, 7.693, 6.191], [6.32, 3.353, 6.246], [8.065, 4.971, 13.451], [7.775, 2.823, 10.001], [10.498, 6.438, 8.635], [5.864, 4.501, 9.739], [7.089, 9.546, 14.807], [3.289, 8.769, 6.545], [4.272, 9.977, 7.063], [7.01, 6.748, 10.869], [1.687, 10.045, 14.914], [8.822, 7.626, 14.554], [1.027, 1.058, 5.925], [6.282, 2.957, 9.326], [3.034, 5.487, 8.111], [6.934, 1.314, 12.056], [7.544, 6.204, 6.833], [9.74, 7.612, 10.712], [8.376, 9.32, 8.074], [5.997, 0.599, 10.874], [8.019, 2.43, 11.582], [3.107, 3.1, 7.22], [0.102, 6.146, 7.055], [7.594, 2.522, 5.661], [7.888, 10.376, 5.794], [9.516, 1.994, 11.913], [9.104, 5.886, 6.526], [1.35, 9.315, 8.255], [0.686, 9.716, 13.669], [9.742, 0.386, 10.056], [0.464, 5.269, 10.985], [2.081, 4.222, 7.755], [1.308, 1.248, 7.53], [0.946, 4.78, 6.748], [2.177, 1.953, 5.147], [1.214, 2.685, 11.435], [8.712, 1.345, 7.854], [8.383, 7.311, 11.565], [7.343, 9.203, 6.794], [6.665, 4.953, 6.253], [7.614, 8.423, 20.426], [1.139, 9.95, 5.667], [5.003, 10.052, 11.45], [3.204, 6.052, 9.636], [8.544, 0.18, 8.978], [5.803, 9.532, 7.186], [6.145, 2.661, 7.724], [0.892, 7.412, 6.405], [7.179, 6.339, 8.412], [7.568, 3.742, 12.442], [1.332, 3.703, 9.077], [0.391, 1.159, 11.104], [2.012, 0.276, 8.642], [4.918, 3.121, 5.409], [2.038, 7.109, 10.098], [10.025, 1.533, 5.565], [1.684, 0.707, 10.125], [8.283, 8.989, 13.896], [3.012, 4.769, 10.708], [3.613, 2.255, 5.92], [4.68, 6.714, 9.778], [7.962, 8.672, 12.316], [2.45, 9.262, 22.793], [9.456, 7.591, 23.924], [0.717, 5.154, 22.315], [9.797, 4.215, 17.998], [9.442, 2.273, 21.73], [8.953, 2.294, 17.703], [9.466, 4.165, 22.821], [4.276, 0.208, 19.441], [5.765, 7.542, 20.096], [7.707, 6.346, 24.052], [0.874, 8.669, 20.377], [7.681, 0.674, 21.541], [5.954, 1.199, 23.498], [7.997, 5.785, 20.318], [2.322, 10.08, 18.126], [6.004, 6.26, 18.596], [7.697, 6.601, 16.742], [7.778, 0.582, 17.692], [4.197, -0.137, 23.331], [7.698, -0.137, 23.342], [5.954, 7.599, 23.917], [5.86, 9.424, 18.93], [4.224, 3.268, 21.172], [1.062, 8.267, 13.081], [4.213, 1.529, 17.802], [4.209, 8.785, 24.634], [9.41, 9.448, 19.09], [9.457, 1.195, 23.514], [0.552, 0.133, 19.548], [2.242, 1.96, 17.656], [3.002, 4.245, 15.124], [4.217, 5.158, 22.314], [0.834, 5.898, 20.303], [2.456, 1.199, 23.496], [7.23, 3.584, 17.961], [2.445, 6.692, 22.117], [8.048, 5.416, 18.29], [4.189, 0.702, 21.501], [0.483, 7.957, 16.163], [4.138, 5.94, 20.386], [2.442, 2.27, 21.713], [5.967, 4.171, 22.811], [2.284, 3.826, 18.437], [0.696, -0.139, 23.341], [5.947, 6.691, 22.111], [4.206, 6.344, 24.054], [9.236, 4.482, 14.398], [0.702, 8.781, 24.642], [0.341, 1.273, 17.797], [7.555, -0.054, 19.577], [7.696, 8.784, 24.642], [3.975, 8.67, 20.253], [2.466, 4.169, 22.812], [0.707, 6.34, 24.06], [7.685, 3.236, 21.312], [7.722, 5.155, 22.313], [0.702, 3.242, 21.309], [2.375, 1.37, 19.817], [2.055, 2.52, 15.789], [5.956, 9.264, 22.782], [2.213, 8.729, 16.623], [9.694, 6.8, 18.434], [0.99, 5.367, 18.096], [9.522, 7.602, 20.241], [5.979, 2.229, 21.742], [2.453, 7.594, 23.922], [5.938, 1.421, 19.816], [0.61, 0.712, 21.521], [4.41, 3.048, 14.159], [9.46, 6.688, 22.116], [9.45, 9.258, 22.796], [2.438, 7.385, 20.18], [0.868, 0.387, 12.511], [10.652, 2.464, 14.256], [3.727, 8.644, 13.02], [9.319, 1.491, 19.773], [2.233, 7.129, 18.19], [8.93, 2.135, 15.78], [5.508, 6.571, 15.85], [0.36, 6.301, 14.302], [6.23, 1.401, 15.627], [1.505, 5.347, 16.193], [9.6, 9.998, 14.072], [4.968, 4.333, 12.579], [6.644, 5.488, 13.966], [1.523, 4.27, 13.729], [8.877, 8.584, 16.765], [3.892, 5.796, 13.978], [4.412, 4.696, 16.601], [3.876, 8.286, 15.723], [4.836, 4.051, 18.723]]}, "run_times": ["melt and quench of 2 cells with the learned potential PET-MAD, 64 runs (163 atoms): 2,052 to 6,384 s each on 4 vCPUs (AMD EPYC, Intel Xeon).", "r²SCAN relaxation, 128 runs (163 atoms): 150 to 1,364 s each on 16 vCPUs (AMD EPYC, Intel Xeon).", "HSE06 single point, 4 runs (163 atoms): 572 to 714 s each on 16 vCPUs (AMD EPYC)."]}